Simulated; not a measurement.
{"material": "amorphous Si₈₇Mg₁₃ oxynitride with 80% N", "nominal_atomic_percent": {"Mg": 5.57, "N": 45.75, "O": 11.44, "Si": 37.25}, "how_its_cells_were_made": "The learned potential PET-MAD-S 1.6 cooled 6 melts of about 100 atoms (starting temperature 3800 to 4300 K) at 83 to 95 K/ps, with its pressure corrected to DFT's, to 45% of their starting temperature, and then to 300 K in a few ps. VASP, in r²SCAN+rVV10 without spin, then relaxed each glass's atoms and volume at 0 K. Springs kept the hot anions from pairing. So fast a quench leaves more disorder than a real glass has, and the composition may really crystallise or unmix.", "cells": 6, "density": {"method": "The volume that VASP's r²SCAN+rVV10 gave after the learned potential's quench.", "known_error": "It was 4% from the measured density (root mean square) in 45 oxide glasses and dense films.", "g_per_cm3": 2.92}, "thermal_conductivity": {"method": "Calculated by the harmonic theory of Allen and Feldman, in r²SCAN+rVV10 without spin, by our plane-wave PAW DFT code. That relaxed each cell's atoms again at its volume, to 0.003 eV/Å, and found its force constants by perturbation theory, at 500 eV and Γ. They were interpolated to 4×4×4 wavevectors, with the long-ranged forces of the Born charges. A mode's diffusivity sums its couplings to the others by the heat flux, and we gave that sum's delta function a Gaussian's standard deviation of 1.7 meV, which is four spacings of the lower half of the modes. The modes have Bose–Einstein statistics, and the structure is frozen at every temperature. Anharmonicity, the long free paths of sound waves, any electrons' heat and a film's interfaces are left out.", "known_error": "It usually reads low, and it failed its check on films. For about 55 bulk oxide glasses at room temperature, it gave a median 0.8 of the measured value, and 0.65 to 1.1 for eight in ten. About a quarter of those were measured as diffusivities, which we multiplied by our own heat capacities. For 19 oxide and nitride films the median was 0.8 too, but that range was 0.5 to 1.6, and it predicted the changes between one laboratory's films no better than assuming none. In–Zn and In–Ga–Zn oxides read 0.45 to 0.75, and no oxide of Hf or Zr could be checked. Other temperatures are nearly unchecked, and the cold values can be much lower still, as Si₃N₄'s was at 100 K.", "numerical_tests": "In tests on three to fourteen oxide cells each, other k-points, a higher cutoff or HSE06 moved the value at 300 K by under 2%. Twice the atoms moved Al₂O₃'s by 2%, and SiO₂'s by −1 ± 8%. VASP's force constants, with our own sum, agreed within 3% in two cells.", "cautions": ["Some of these results are doubtful; see the notes after them."], "at_300_k_w_per_m_k": 1.31, "its_standard_error_over_the_cells": 0.05, "by_cell_at_300_k_w_per_m_k": {"1": 1.16, "2": 1.26, "3": 1.39, "4": 1.33, "5": 1.25, "6": 1.49}, "thermal_diffusivity_at_300_k_mm2_per_s": 0.631, "by_temperature_w_per_m_k": {"100 K": 0.484, "150 K": 0.781, "200 K": 1.01, "250 K": 1.18, "300 K": 1.31, "400 K": 1.49, "500 K": 1.59, "600 K": 1.66}, "notes_on_the_results": {"cautions": ["In cell 3, the Bragg reflections are near or over our limit for a glass, so there may be some crystalline order.", "In every cell, halving or doubling the Gaussian changes the value at 100 K by 11 to 17%."]}}, "minimum_thermal_conductivity": {"method": "Cahill and Pohl's formula, for comparison, with the speeds of sound from Voigt's averages of VASP's r²SCAN+rVV10 elastic constants. For those a learned potential proposed how the ions follow a strain.", "known_error": "For about 75 oxides and nitrides, the value at 300 K was a median 1.0 times the measured one, and 0.7 to 1.6 for eight in ten. Such cells' Young's moduli average about a fifth under the measured ones, so the speeds are probably a tenth low.", "longitudinal_and_transverse_speeds_km_per_s": [9.27, 5.37], "at_300_k_w_per_m_k": 1.5, "at_high_temperature_w_per_m_k": 2.2}, "thermodynamics": {"method": "Our harmonic sums over the same r²SCAN+rVV10 modes of our DFT code, at constant volume.", "known_error": "They weren't checked against measurements. They leave out anharmonicity, expansion, the glass transition and the configurational entropy.", "heat_capacity_j_per_g_k": {"100 K": 0.185, "150 K": 0.341, "200 K": 0.483, "250 K": 0.607, "300 K": 0.711, "400 K": 0.867, "500 K": 0.97, "600 K": 1.04}, "vibrational_entropy_at_300_k_j_per_k_and_mole_of_atoms": 11.1, "zero_point_energy_mev_per_atom": 107.0}, "vibrations": {"method": "Our sums over the same harmonic r²SCAN+rVV10 modes and Allen–Feldman diffusivities of our DFT code, with the cells pooled. A participation ratio is 1 where all atoms share a mode's energy equally.", "known_error": "They weren't checked against measurements. In four cells of various glasses, VASP's wavenumbers agreed within about 5 cm⁻¹ (root mean square). So small a cell describes the lowest band poorly, and overstates a localised mode's participation ratio.", "columns": ["per cent of the modes", "their mean diffusivity in mm²/s", "per cent of the conductivity at 300 K", "their mean participation ratio at Γ", "per cent of the infrared intensity at Γ, by the Born charges of every cell"], "by_wavenumber_per_cm": {"0 to 100": [1.3, 2.188, 7.5, 0.12, 0.1], "100 to 200": [8.6, 0.878, 19.9, 0.38, 1.0], "200 to 300": [12.2, 0.746, 22.4, 0.45, 1.7], "300 to 400": [13.5, 0.698, 20.7, 0.49, 2.8], "400 to 500": [12.2, 0.565, 13.2, 0.48, 7.1], "500 to 600": [8.7, 0.471, 6.6, 0.43, 6.2], "600 to 700": [8.0, 0.357, 3.7, 0.36, 6.6], "700 to 800": [8.5, 0.238, 2.1, 0.3, 14.3], "800 to 900": [8.8, 0.233, 1.7, 0.26, 24.5], "900 to 1000": [7.1, 0.234, 1.0, 0.21, 18.1], "1000 to 1100": [6.1, 0.252, 0.7, 0.17, 10.8], "1100 to 1200": [4.1, 0.219, 0.3, 0.1, 5.1], "1200 to 1300": [0.8, 0.093, 0.0, 0.03, 1.4], "1300 to 1400": [0.1, 0.038, 0.0, 0.02, 0.2]}}, "dielectric_response": {"method": "Perturbation theory in r²SCAN+rVV10 by our DFT code, on a shifted 2×2×2 mesh, with the ions' part from the harmonic modes at Γ. One soft mode can dominate that part in a cell, so these are medians over every cell.", "known_error": "These weren't themselves checked against measurements. In 356 oxide cells both constants were a median 2% above those of a method in VASP, whose static constant erred by about 25% against measured oxides. That one was 1.6 to 1.8 times too high for five of nine films with much La or Zr, and only 0.4 to 0.6 of the four highest measured constants, those of Nb₂O₅, SrTa₂O₆, LaLuO₃ and a bismuth borate.", "electronic_dielectric_constant": 3.68, "static_dielectric_constant": 8.22, "mean_born_charges_e": {"Mg": 2.1, "N": -2.37, "O": -2.0, "Si": 3.22}}, "run_times": ["r²SCAN+rVV10 relaxation, perturbation theory with a field and Allen–Feldman sums in our DFT code, 6 runs (100 to 101 atoms): 352 to 457 s each on 16 vCPUs (AMD EPYC)."]}